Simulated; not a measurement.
{"formula": "PbTe", "space_group": "Fm-3m", "property": "relaxed structure and formation energy", "method": {"name": "r²SCAN+rVV10", "program": "dft", "known_error": "On compounds with a large volume per atom in our tests, it missed measured formation enthalpies by 0.06 eV per atom and volumes by 1.7% on average. Its competing phases and elements may have used one too. Put on one zero, their energies agreed within 0.13 meV per atom in nine of ten, but about one magnetic run in fifty ended in another state."}, "notes": ["A learned potential took the relaxation's first steps, and DFT finished it. No distortion of lower symmetry was looked for, except any that an order of spins or orbitals brings, so the crystal may be unstable against one.", "The values with spin–orbit coupling rest on a further run, with no atom moved. All the others leave it out. In our tests on four compounds of Pb, formation energies lay 0.12 eV per atom below measured enthalpies on average without the coupling, and 0.03 below with it.", "The hull is built from a list of measured and predicted phases of these elements, in the same method. Most of those were relaxed by a learned potential and then loosely by DFT, which in a few left the potential's cell as it was.", "Without spin–orbit coupling, which lowers free atoms of Tl, Pb, Bi and Po, the cohesive energy is too high.", "The formation energy is relative to fcc Pb and trigonal Te.", "Our list of phases has no other structure of this formula, so none was compared.", "Its two gaps alone don't show whether spin–orbit coupling has inverted the bands.", "Without spin–orbit coupling, the gap in r²SCAN+rVV10 of a compound of Pb, Bi or Po can be far wider than the real one, as it is in PbTe and Bi₂Te₃.", "With spin–orbit coupling a gap in r²SCAN+rVV10 is usually too narrow, unless the bands are inverted, so it needn't be nearer the real one than the gap without."], "structure": {"cell": {"a": 6.492}, "sites": [["Pb", "4a", 0, 0, 0], ["Te", "4b", 0.5, 0.5, 0.5]], "relaxed_in": "r²SCAN+rVV10", "before_relaxation": {"source": "a measured one from the Crystallography Open Database", "space_group": "Fm-3m", "cell": {"a": 6.454}, "sites": [["Pb", "4a", 0, 0, 0], ["Te", "4b", 0.5, 0.5, 0.5]]}}, "values": {"formation_energy_eV_per_atom": -0.489, "energy_above_hull_meV_per_atom": 0, "cohesive_energy_eV_per_atom": 3.29, "band_gap_eV": 1.02, "gap_is_direct": true, "least_direct_gap_eV": 1.02, "density_g_per_cm3": 8.13, "volume_Å3_per_atom": 34.19, "magnetic_order": "none", "formation_energy_with_spin_orbit_eV_per_atom": -0.394, "band_gap_with_spin_orbit_eV": 0.09, "least_direct_gap_with_spin_orbit_eV": 0.09, "dimensions_of_bonding": 3, "is_polar": false, "nearest_neighbours_Å": {"Pb–Te": 3.25}, "neighbours": {"Pb": "6 Te at 3.25 Å [PbTe₆ octahedron]", "Te": "6 Pb at 3.25 Å"}, "lowest_mixture_of_other_formulas": [{"formula": "PbTe2", "space_group": "I4/mcm", "share_of_atoms": 0.75, "formation_energy_eV_per_atom": -0.276, "structure_is_by_analogy": true}, {"formula": "Pb", "share_of_atoms": 0.25}], "energy_above_that_mixture_meV_per_atom": -282}, "measured": ["Measured at 298 K: a = 6.454 Å (Noda et al., Acta Crystallographica C, 1987; COD 9011358). The relaxed volume is 1.8% larger.", "The measured enthalpy of formation is −0.366 eV per atom, at 298 K, taken here to be of the form with space group Fm-3m (quoted by Wikipedia).", "The measured band gap is 0.19 eV, at 4 K, taken here to be of the form with space group Fm-3m (quoted by Romero et al., arXiv:0808.3152, 2008).", "The measured distance between the levels that may invert is 0.19 eV, at 4 K (quoted by Ye et al., arXiv:1704.07516, 2017).", "The measured topological class is trivial, by angle-resolved photoemission, on a single crystal (Tanaka et al., arXiv:1206.5399, 2012).", "The measured electron mass is 0.024 mₑ, the transverse mass, at 4 K (quoted by Egerton, thesis, 1968).", "The measured hole mass is 0.022 ± 0.003 mₑ, the transverse mass, at 4 K (quoted by Egerton, thesis, 1968).", "The measured bulk modulus is 39.8 GPa, at 300 K (quoted by Zhang et al., Physical Review B, 2009).", "The measured isotropic shear modulus is 23.1 GPa (quoted by Toher et al., arXiv:1611.05714, 2016).", "The measured isotropic Poisson's ratio is 0.256 (quoted by Toher et al., arXiv:1611.05714, 2016).", "The measured hardness is 0.353 GPa, a mean Vickers hardness, under 0.98 N, by microindentation, on grains of the natural mineral (Young, thesis, 1961).", "The measured Debye temperature is 168 K, from the low-temperature heat capacity, on a single crystal (Matsushita et al., arXiv:cond-mat/0605717, 2006).", "The measured pressure of the first change of structure is 5.7 GPa, at room temperature, by infrared absorption, on thin flakes (Xi et al., arXiv:1406.1726, 2014).", "The measured melting point is 1197 K (quoted by Mousatov and Hartnoll, arXiv:1908.04792, 2019).", "The measured heat capacity is 25.25 J/(K·mol of atoms), at 298 K (quoted by the CRC Handbook of Chemistry and Physics, 2000).", "The measured standard entropy is 55 J/(K·mol of atoms), at 298 K (quoted by the CRC Handbook of Chemistry and Physics, 2000).", "The measured thermal conductivity of the lattice is 2.5 W/(m K), at 300 K (quoted by Toher et al., arXiv:1407.7789, 2014).", "The measured highest zone-centre phonon that isn't an LO mode is 31.7 cm⁻¹, a transverse optical mode, at 300 K (quoted by Zhang et al., Physical Review B, 2009).", "The measured electronic permittivity is 33, from the infrared refractive index (quoted by Egerton, thesis, 1968).", "The measured electron mobility is 1600 cm²/(V s), at 295 K, by the Hall effect, on a single crystal (quoted by Egerton, thesis, 1968).", "The measured hole mobility is 750 cm²/(V s), at 295 K, by the Hall effect, on a single crystal (quoted by Egerton, thesis, 1968).", "The measured electron affinity is 4.6 ± 0.3 eV, by photoemission (Spicer and Lapeyre, Physical Review, 1965).", "The measured elastic constants are C₁₁ = 125.8 GPa, C₁₂ = 4.38 GPa and C₄₄ = 14.9 GPa, at 10 K (quoted by Wagner, 2007).", "Other published values of the elastic constants are C₁₁ = 108 GPa, C₁₂ = 7.65 GPa and C₄₄ = 13.4 GPa, at 303 K (quoted by Wagner, 2007).", "A measured enthalpy of formation is usually for about 298 K, and from the elements in their standard states. It includes zero-point motion and the heat that the compound and its elements take up from 0 K, which a calculated formation energy leaves out.", "A measured gap includes the effects of vibrations and of spin–orbit coupling, which usually narrow it, and an optical one is lower again by the exciton's binding. Where the gap is indirect, a value that isn't said to be direct or indirect may be the lowest direct gap.", "Measured: band gap 0.29 eV (cubic, 300 K).", "Measured: band gap 0.31 eV (rock salt, 300 K).", "Measured: band gap 0.32 eV (rock salt, 300 K).", "Measured: cohesive energy 465 kJ/mol, or 2.41 eV per atom (heats of formation).", "Measured: cohesive energy 465 kJ/mol (heats of formation).", "Measured: density 8.16 g/cm³ (altaite, 293 K).", "Measured: density 8.16 g/cm³ (given as specific gravity).", "Measured: density 8.22 g/cm³ (rock-salt).", "Measured: formation enthalpy -70.3 kJ/mol.", "Measured: formation enthalpy -70.7 kJ/mol (298 K).", "Measured: formation enthalpy -16.4 kcal/mol (298 K).", "Measured: smallest direct gap 0.32 eV (rocksalt, 300 K, direct).", "Measured: smallest direct gap 0.32 eV (rocksalt, 300 K).", "Measured: volume 33.73 Å³/atom (diffraction).", "Measured: volume 33.61 Å³/atom (298 K, diffraction)."], "notes_on_the_results": {"notes": ["Through its 6 Te, Pb shares edges with 12 Pb, and corners with 6 Pb (Pb–Te–Pb 180°).", "The relaxed crystal is itself among the listed phases, one from the Materials Project, and the Materials Project or the COD lists a sample in its space group.", "No moments survive from a start with parallel spins.", "The band gap is direct, at L."]}, "run_times": {"relaxation_and_ground_state": ["r²SCAN+rVV10 single point, 3 runs (2 atoms): from 5 s (5×5×5 k-mesh, spin-polarised) to 10 s (8×8×8 k-mesh) on 4 vCPUs (Intel Xeon), summing to 20 s.", "r²SCAN+rVV10 relaxation (2 atoms, 5×5×5 k-mesh, 5 steps): 11 s on 4 vCPUs (Intel Xeon).", "r²SCAN+rVV10 single point with band energies, 2 runs (2 atoms, 5×5×5 k-mesh): 6 s (bands at 13 k-points) and 7 s (bands at 47 k-points) on 4 vCPUs (Intel Xeon).", "r²SCAN+rVV10+SOC single point with band energies, 2 runs (2 atoms, 5×5×5 k-mesh): 5 s (with a search for the band edges over many further k-points) and 10 s (bands at 9 k-points) on 4 vCPUs (Intel Xeon).", "Together these used 3.9 vCPU-minutes."]}}